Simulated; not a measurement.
{"formula": "CaSnF6", "space_group": "R-3", "property": "Mössbauer parameters", "of": {"nucleus": "119Sn"}, "method": {"name": "r²SCAN", "program": "dft", "known_error": "In our tests its isomer shifts missed 27 measured ones by 0.12 mm/s on average, and its splittings were typically a quarter off, and too large for tin(II)."}, "notes": ["The parameters are for atoms at rest. Velocities are for the γ ray of 23.87 keV. The splitting has the sign of eQVzz, for the excited level's tabulated quadrupole moment Q of −132 mb (Stone, IAEA, INDC(NDS)-0833, 2021).", "The isomer shift is against CaSnO₃ or SnO₂, from the density at the nucleus by a straight line that is fitted to the measured shifts of 27 sites. How well it ranks similar crystals hasn't been tested.", "Spin–orbit coupling is left out, which can move the gradients at and beside Sn. In our tests it moved some heavy elements' by next to nothing, and Bi's in Bi₂Se₃ by over half.", "The remaining notes are on the crystal's structure and ground state.", "The gap of a halide in r²SCAN is typically 25 to 35% too narrow, by our tests."], "structure": {"cell": {"a": 5.669, "c": 14.714}, "sites": [["Ca", "3a", 0, 0, 0], ["Sn", "3b", 0, 0, 0.5], ["F", "18f", 0.0238, 0.4202, 0.2442]], "relaxed_in": "r²SCAN", "starting_structure": "a calculated one from the Materials Project"}, "values": {"sites": {"Sn": {"isomer_shift_mm_per_s": -0.37, "quadrupole_splitting_mm_per_s": 0.03, "Vzz_1e21_V_per_m2": -0.41, "asymmetry": 0, "Vzz_axis": "along c"}}}, "ground_state": {"method": "r²SCAN", "program": "dft", "energy_above_hull_meV_per_atom": 0, "magnetic_order": "none"}, "notes_on_the_results": {"notes": ["By Löwdin's projections, Sn's valence shell holds 0.70 s and 1.18 p electrons, of which the p orbital along the axis of Vzz holds 0.39 electrons, and the two across it 0.39 each on average. These counts move charge from anions to cations, so they compare only between sites with like neighbours, and to about 0.03 electron. In our tests an imbalance of under 0.2 electron followed the gradient poorly. In a few test crystals an s electron was worth about +3.6 mm/s of shift, and a p electron −0.4."]}, "run_times": {"this_property": ["r²SCAN single point with electric field gradients (8 atoms, 7×7×7 k-mesh): 6 s on 4 vCPUs (AMD EPYC).", "r²SCAN single point (8 atoms, 7×7×7 k-mesh): 8 s on 4 vCPUs (AMD EPYC).", "Together these used 56 vCPU-seconds."]}}